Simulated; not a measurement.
{"formula": "La3Rh4Sn4", "space_group": "I-43m", "property": "optical response and colour of a metal", "method": {"name": "r²SCAN", "program": "dft", "known_error": "In our tests on 21 metals, its reflectance near 633 nm missed the measured one by 4 percentage points in the median, but by 19 to 28 in copper, TiN and AuAl₂, and in an earlier test by 38 in VN."}, "notes": ["The spectrum is that of independent particles, without local fields or spin–orbit coupling. The free electrons' damping isn't calculated, but taken as 0.1 eV. The transitions between bands are smeared by 0.1 eV, and their lifetimes, which would smooth peaks and dips, are left out.", "A reflectance is a flat surface's at normal incidence, and the colour is that of its mirror reflection in daylight. They and ε are means over polarisations. The film is free-standing and has that mean ε, and the sunlight is AM1.5G. The sphere is far smaller than the wavelength, and a value for a range is a mean over photon energy.", "These are the figures of the magnetic order that is given, and can change much with that order. The plasma energy and colour can be far off if the moments are false. r²SCAN misplaces the f levels of La, so the transitions from or to them are unreliable.", "The lowest plasmon is taken as the first energy at which ε₁ rises through zero with an ε₂ under 2, or under 5 if that zero is sharp. The strongest peak of energy loss can lie far higher. Over 8 eV ε₁ often grazes zero, so the plasmon can be many eV wide, and another zero could have counted. Its energy hasn't been tested against measurement."], "caution": "The crystal's structure or ground state is in some doubt; see the notes after the results.", "values": {"unscreened_plasma_energy_of_free_electrons_eV": 1.63, "lowest_plasmon_eV": 12.44, "interband_onset_eV": null, "reflectance_percent": {"450 nm": 50, "550 nm": 53, "633 nm": 51, "650 nm": 51}, "permittivity_at_633_nm": {"ε1": 5.1, "ε2": 21}, "interband_ε2": {"0.5 eV": 40, "0.75 eV": 32, "1 eV": 34, "1.25 eV": 27, "1.5 eV": 30, "2 eV": 21, "3 eV": 13, "5 eV": 7.9}, "colour_CIELAB": {"L*": 78, "a*": -1, "b*": 3, "C*": 3}, "sunlight_absorbed_by_an_opaque_piece_percent": 46, "daylight_through_a_10_nm_film_percent": 22, "absorption_of_a_small_sphere_in_water_um2_per_um3": {"400 to 700 nm": 15, "700 to 1350 nm": 4.5}, "mean_interband_ε2_from_800_to_2500_nm": 31}, "structure": {"cell": {"a": 8.053}, "sites": [["La", "6b", 0, 0.5, 0.5], ["Rh", "8c", 0.1245, 0.1245, 0.1245], ["Sn", "8c", 0.3059, 0.3059, 0.3059]], "relaxed_in": "r²SCAN", "starting_structure": "a guess, made by putting other elements into a structure that a learned potential had relaxed, and scaling its cell"}, "ground_state": {"method": "r²SCAN", "program": "dft", "energy_above_hull_meV_per_atom": 119, "magnetic_order": "ferromagnetic"}, "notes_on_the_results": {"notes": ["The mean ε₁ first rises through zero at 0.25 eV, but with an ε₂ of 68 that is too damped to count as a plasmon. The lowest zero that is sharp, or has little loss, is the plasmon at 12.44 eV.", "The mean ε₂ of the transitions between bands is already over 1 at 0.3 eV, the lowest energy that is looked at, so no onset is given. A clear window, in which it stays under 1 just above the plasmon, is looked for only where the plasmon lies under 5 eV.", "The absorption of a small sphere of it in water has no strong, clear peak between 0.5 and 5 eV, but rises to 66 μm² per μm³ by 5 eV. The sphere's plasmon needs ε₁ near −3.5 and a small ε₂.", "The remaining notes are on the crystal's structure and ground state.", "Another structure of this formula, one from Alexandria in space group Immm, lies 75 meV per atom below the crystal.", "DFT often gives a metal weak moments that the real one lacks, so this one's may not be real."]}, "run_times": {"this_property": ["r²SCAN single point with independent-particle optics (11 atoms, 7×7×7 k-mesh, 209 bands, k·p interpolation between the k-points, spin-polarised): 4.4 min on 4 vCPUs (Intel Xeon)."]}}